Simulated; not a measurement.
{"formula": "LaIrPt", "space_group": "P-6m2", "property": "Bader charges", "method": {"name": "r²SCAN, with Bader's analysis of the density", "program": "our DFT code", "known_error": "In our tests on over 100 crystals, our DFT code's and VASP's mean charges of an element differed by 0.01 e in the median, and by about 0.3 e at most, in perchlorates, where our DFT code's match a calculation with all the electrons."}, "notes": ["A Bader charge is not an oxidation state: in a salt it's usually smaller, and in an alloy it also counts how the atoms share the space.", "Our own script averages the atoms' charges, and gives any maximum of the density on a bond between two like atoms of a non-metal or metalloid to those atoms.", "Electrons between the atoms, as in an electride, count as an atom's unless the density has a maximum there.", "The values leave out spin–orbit coupling."], "structure": {"cell": {"a": 4.368, "c": 4.094}, "sites": [["La", "1a", 0, 0, 0], ["Ir", "1d", "1/3", "2/3", 0.5], ["Pt", "1f", "2/3", "1/3", 0.5]], "relaxed_in": "r²SCAN", "starting_structure": "a calculated one from the Alexandria database"}, "values": {"mean_charges_e": {"La": 1.72, "Ir": -0.82, "Pt": -0.91}, "mean_basin_volumes_Å3": {"La": 20.4, "Ir": 23.7, "Pt": 23.6}}, "ground_state": {"method": "r²SCAN", "program": "our DFT code", "energy_above_hull_meV_per_atom": 79, "magnetic_order": "none"}, "notes_on_the_results": {"notes": ["The remaining notes are on the crystal's structure and ground state.", "Another structure of this formula, one from Alexandria in space group Imma, lies 62 meV per atom below the crystal."]}, "run_times": {"this_property": ["Our DFT code, r²SCAN single point with Bader charges (3 atoms, 3,600 k-points): 10 s on 4 vCPUs (AMD EPYC)."]}}